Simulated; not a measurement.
{"formula": "AgZnRhF6", "space_group": "P-31c", "property": "band gap", "method": {"name": "HSE06, without phonons or spin–orbit coupling, but for the values that name the coupling", "program": "dft"}, "notes": ["If this gap lies between the filled and the empty d levels of Rh, excitations within that shell can absorb light far below it.", "HSE06's band edges were sought on its k-mesh, at points where the ground state's bands lie at or near their edges, and where its own levels pointed to a narrower gap. So a place that symmetry doesn't fix is usually taken from those bands, and is only rough.", "Coordinates of k are in the reciprocal axes of the conventional cell."], "values": {"band_gap_eV": 3.91, "gap_type": "indirect", "valence_top_at": "Γ", "conduction_bottom_at": "near k = (0.45, −0.22, 0.34)", "least_direct_gap_eV": 4.03, "least_direct_gap_at": "near k = (0.22, 0.19, 0.44)", "band_gap_with_spin_orbit_eV": 3.87}, "structure": {"cell": {"a": 5.325, "c": 10.291}, "sites": [["Ag", "2b", 0, 0, 0], ["Zn", "2c", "1/3", "2/3", 0.25], ["Rh", "2d", "2/3", "1/3", 0.25], ["F", "12i", 0.0075, 0.363, 0.6463]], "relaxed_in": "r²SCAN", "starting_structure": "a calculated one from the Alexandria database"}, "ground_state": {"method": "r²SCAN", "program": "dft", "energy_above_hull_meV_per_atom": 19, "band_gap_eV": 2.22, "magnetic_order": "none"}, "notes_on_the_results": {"notes": ["The gap with spin–orbit coupling is HSE06's, less the 0.04 eV that the coupling takes from the gap in r²SCAN on this structure."], "on_the_method": {"known_error": "In our tests on 13 compounds of Ru, Rh or Os without moments, to which it gave under 2.3 eV, HSE06's gap was always wider than the measured one, by 0.35 eV on average."}}, "run_times": {"this_property": ["HSE06 single point with band energies (18 atoms, 48 k-points, bands at 5 k-points): 43 s on 16 vCPUs (AMD EPYC).", "r²SCAN+SOC single point with band energies (18 atoms, 48 k-points, with a search for the band edges over many further k-points): 13 s on 16 vCPUs (AMD EPYC).", "Together these used 15 vCPU-minutes.", "Of these, the runs added for a study of the band edges with spin–orbit coupling (methods run: r²SCAN+SOC) used 3.5 vCPU-minutes.", "A calculation may also rest on runs that weren't added for it."]}}